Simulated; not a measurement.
{"subject": "Diffusion of Si along the coincidence interface of Ir(111) with Ta-terminated WC-type TaN(0001)", "series": ["Solutes and the host's own atoms diffusing along the coincidence interface of Ir(111) with Ta-terminated WC-type TaN(0001), in which the moving element changes", "Diffusion of Si along interfaces of Ir (fcc), in which the liner or cap changes"], "method": "Plane-wave PAW r²SCAN, at a cutoff of 570 eV, with no spin–orbit coupling, zero-point energy, tunnelling or entropy. The periodic cell has 187 sites and one defect, 10.9 Å from its images. Its size is fixed, as are the atoms at its second interface, 13.4 Å away through the Ir and 10.9 Å on the other side. The perfect crystal's cell has 108 sites, and meshes that are about as dense. A learned potential proposed the defect's forms and the hops between them, some of several atoms at once, from 4.5 Å into the Ir, where heights are negative, to 1.0 Å beyond the interface. The guest wasn't tried on the sites of the TaN or inside that, where it may lie lower. An optimiser of ours then relaxed on r²SCAN's forces the forms that might be lowest, and the forms and saddles of the lowest routes, aiming at 0.03 eV/Å, on 4 k-points and with a Gaussian smearing of 0.25 eV. Those runs had no spin. Hops in which atoms pass from site to site in a ring round the cell were left out. Each relaxed hop was traced from end to end, in steps that move no atom by more than about 1 Å, so a short one may have no points but its ends and its top. No frequencies were calculated. Each energy is a single point on 25 k-points, with a search for lower electronic states, extrapolated from a smearing of 0.15 eV. There the program solves a few k-points and interpolates to the rest, and the search's trials take a coarser mesh. The other methods are such single points on r²SCAN's deciding structures, on 25 k-points, scaled to their own volume of Ir: PBEsol (480 eV, lengths × 0.9959) and RPBE (480 eV, lengths × 1.011). Lengths, charges and moments are r²SCAN's. A route is a chain of hops that carries Si on without end, at least partly along the named direction, and its migration barrier is its highest point over that defect's lowest form. A guest and its vacancy or extra atom travel together, within about half the cell's width, so routes on which they part are left out. Each activation energy counts from the lowest state in its own cell, so where the interface binds the mover it can have a higher one than the crystal and still carry more. An activation energy adds the cost of forming that defect from the lowest state of Si in the same cell, with the host's atoms taken from or given to the perfect crystal.", "known_errors": "In random cases without a gap, a second search, twice as hard and on another potential, changed the easiest direction's value by 0.03 eV on average (2% of the mean value), and by over 0.1 eV in 4 of 32, and the other direction's by 0.02 eV on average (1% of the mean value), and by over 0.1 eV in 3 of 32. In tests, mostly of metals' grain boundaries, a new search in a cell of about twice the area changed the easiest direction's value by 0.15 eV on average (8% of the mean value), and by over 0.1 eV in 7 of 12, and the other direction's by 0.13 eV on average (6% of the mean value), and by over 0.1 eV in 3 of 11. One ordered boundary or interface at 0 K isn't a real one, which is more disordered and has many routes.", "lab_check": "This sort missed its lab check, of activation energies along wires' interfaces. Differences between liners or caps were off by 0.39 eV, or 128% of their measured size. Real liners and caps are often amorphous, and ours are crystals.", "clean_interface": {"method": "r²SCAN", "surface_cells_of_wire_and_partner": [16, 13], "angle_between_their_shortest_lattice_vectors_deg": 13.9, "wire_strain_percent": 0, "partner_principal_strains_percent": [2.7, 2.7], "wire_thickness_A": 13.4, "partner_thickness_A": 10.9, "wire_atoms_in_a_full_layer": 16, "wire_atoms_added_at_the_interface": 0, "wires_outer_layers": [{"atoms": 16, "spacing_from_the_partners_first_layer_A": 2.27}], "pairs_across_the_interface": {"Ir-N": {"shortest_A": 3.61}, "Ir-Ta": {"shortest_A": 2.5, "within_3.73_A": {"pairs_per_nm2": 52.7, "mean_A": 3.01}}}, "work_of_separation_J_m2": 6.1, "work_of_parting_one_layer_within_the_wire_J_m2": 3.76, "found_by": "learned potentials' searches over translations and the number of the wire's atoms, with the lowest forms relaxed in r²SCAN. The orientation and termination were chosen, and the interface was kept sharp."}, "doubts": ["Some of these results are doubtful; see the notes after them."], "in_the_perfect_crystal": [{"defect": "Si on a site", "searched": {"PET-MAD": {"starts": 5, "forms": 1}, "r²SCAN": {"forms": 1}}, "forms": [{"form": "A", "Si": {"neighbours_A": {"Ir": [2.7, 2.7, 2.7, 2.7, 2.7, 2.7, 2.7, 2.7, 2.7, 2.7, 2.7, 2.7]}, "next_atom_beyond_those_A": 3.84, "Voronoi_volume_A3": 13.9, "from_the_nearest_Ir_site_A": 0.0, "Bader_charge_e": 1.0}, "over_the_lowest_form_eV": {"r²SCAN": 0.0}}], "lowest_form_over_the_lowest_state_of_Si_here_eV": {"r²SCAN": 0.0, "PBEsol": 0.0, "RPBE": 0.0}}, {"defect": "Si in place of Ir, with one Ir vacancy", "searched": {"PET-MAD": {"starts": 20, "forms": 4, "paths": 8}, "r²SCAN": {"forms": 3, "paths": 2}}, "forms": [{"form": "A", "Si": {"neighbours_A": {"Ir": [2.57, 2.57, 2.57, 2.58, 2.7, 2.7, 2.81, 2.81, 2.81, 2.81, 2.9]}, "next_atom_beyond_those_A": 3.66, "Voronoi_volume_A3": 15.2, "from_the_nearest_Ir_site_A": 0.22, "Bader_charge_e": 1.0}, "emptiest_Ir_site_before_it_was_emptied": {"neighbours_A": {"Ir": [2.72, 2.72, 2.72, 2.72, 2.72, 2.72, 2.72, 2.72, 2.72, 2.72, 2.72, 2.72]}, "next_atom_beyond_those_A": 3.84, "Voronoi_volume_A3": 14.2}, "nearest_atom_to_that_site_now_A": 2.5, "Si_to_that_A": 2.5, "over_the_lowest_form_eV": {"r²SCAN": 0.0}}, {"form": "B", "Si": {"neighbours_A": {"Ir": [2.63, 2.63, 2.64, 2.64, 2.64, 2.7, 2.7, 2.76, 2.76, 2.76, 2.76, 2.85]}, "next_atom_beyond_those_A": 3.75, "Voronoi_volume_A3": 14.0, "from_the_nearest_Ir_site_A": 0.13, "Bader_charge_e": 1.02}, "emptiest_Ir_site_before_it_was_emptied": {"neighbours_A": {"Ir": [2.72, 2.72, 2.72, 2.72, 2.72, 2.72, 2.72, 2.72, 2.72, 2.72, 2.72, 2.72]}, "next_atom_beyond_those_A": 3.84, "Voronoi_volume_A3": 14.2}, "nearest_atom_to_that_site_now_A": 2.67, "Si_to_that_A": 5.31, "over_the_lowest_form_eV": {"r²SCAN": 0.09}}], "lowest_form_over_the_lowest_state_of_Si_here_eV": {"r²SCAN": 1.51, "PBEsol": 1.73, "RPBE": 1.41}, "main_hops": [{"hop": 1, "between_forms": ["A", "A"], "atoms_that_move_A": [["Si", 2.29]], "Si_at_the_top": {"neighbours_A": {"Ir": [2.34, 2.35, 2.35, 2.35]}, "next_atom_beyond_those_A": 3.0, "Voronoi_volume_A3": 17.0, "Bader_charge_e": 1.72}, "top_over_its_two_ends_eV": {"r²SCAN": [0.1, 0.1]}, "top_over_the_lowest_form_eV": {"r²SCAN": 0.1}}, {"hop": 2, "between_forms": ["A", "A"], "atoms_that_move_A": [["Ir", 2.63]], "Ir_at_the_top": {"neighbours_A": {"Si": [2.27], "Ir": [2.48, 2.53, 2.69, 2.69, 2.79]}, "next_atom_beyond_those_A": 3.23, "Voronoi_volume_A3": 17.8, "Bader_charge_e": -0.45}, "top_over_its_two_ends_eV": {"r²SCAN": [1.7, 1.7]}, "top_over_the_lowest_form_eV": {"r²SCAN": 1.7}}], "lowest_route_in_any_direction": {"hops_in_a_repeat": 4, "repeat_A": 2.72, "highest_hop": 2, "migration_barrier_eV": {"r²SCAN": 1.7, "PBEsol": 1.88, "RPBE": 1.57}}}, {"defect": "Si as an interstitial, or on a site beside an interstitial Ir atom", "not_calculated": "The learned potential put this defect's forms, and any routes that it found, over 1 eV above another's."}], "at_the_interface": [{"defect": "Si on a site", "searched": {"PET-MAD": {"starts": 28, "forms": 12}, "r²SCAN": {"forms": 7}}, "forms": [{"form": "A", "Si": {"height_A": -1.59, "neighbours_A": {"Ir": [2.43, 2.44, 2.47, 2.54, 2.55, 2.58, 2.81, 2.87, 2.96], "Ta": [2.63]}, "next_atom_beyond_those_A": 3.59, "Voronoi_volume_A3": 13.6, "from_the_nearest_Ir_site_A": 0.33, "Bader_charge_e": 0.94}, "over_the_lowest_form_eV": {"r²SCAN": 0.0}}, {"form": "B", "Si": {"height_A": -3.47, "neighbours_A": {"Ir": [2.61, 2.63, 2.65, 2.66, 2.67, 2.69, 2.69, 2.71, 2.74, 2.82, 2.85, 3.0]}, "next_atom_beyond_those_A": 3.76, "Voronoi_volume_A3": 14.2, "from_the_nearest_Ir_site_A": 0.07, "Bader_charge_e": 0.91}, "over_the_lowest_form_eV": {"r²SCAN": 0.04}}, {"form": "C", "Si": {"height_A": -3.46, "neighbours_A": {"Ir": [2.55, 2.58, 2.64, 2.65, 2.67, 2.68, 2.72, 2.73, 2.77, 2.78, 2.86, 3.0]}, "next_atom_beyond_those_A": 3.71, "Voronoi_volume_A3": 14.1, "from_the_nearest_Ir_site_A": 0.09, "Bader_charge_e": 0.97}, "over_the_lowest_form_eV": {"r²SCAN": 0.08}}], "lowest_form_over_the_lowest_state_of_Si_here_eV": {"r²SCAN": 0.0, "PBEsol": 0.0, "RPBE": 0.0}}, {"defect": "Si in place of Ir, with one Ir vacancy", "searched": {"PET-MAD": {"starts": 292, "forms": 328, "paths": 1021}, "r²SCAN": {"forms": 30, "paths": 23, "further_tops_looked_at": 21}}, "forms": [{"form": "A", "Si": {"height_A": -1.58, "neighbours_A": {"Ir": [2.41, 2.46, 2.48, 2.49, 2.51, 2.53, 2.61], "Ta": [2.61]}, "next_atom_beyond_those_A": 3.08, "Voronoi_volume_A3": 13.6, "from_the_nearest_Ir_site_A": 0.38, "Bader_charge_e": 1.01}, "emptiest_Ir_site_before_it_was_emptied": {"height_A": -1.16, "neighbours_A": {"Ta": [2.52, 3.09, 3.21], "Ir": [2.65, 2.66, 2.72, 2.73, 2.74, 2.77, 2.77, 2.78, 2.82]}, "next_atom_beyond_those_A": 3.81, "Voronoi_volume_A3": 15.0}, "nearest_atom_to_that_site_now_A": 1.84, "Si_to_that_A": 2.54, "host_atoms_well_off_their_sites": 1, "over_the_lowest_form_eV": {"r²SCAN": 0.0}}, {"form": "B", "Si": {"height_A": -1.7, "neighbours_A": {"Ir": [2.37, 2.4, 2.41, 2.52, 2.63, 2.71, 2.93, 3.07], "Ta": [2.7]}, "next_atom_beyond_those_A": 3.54, "Voronoi_volume_A3": 15.1, "from_the_nearest_Ir_site_A": 0.48, "Bader_charge_e": 1.12}, "emptiest_Ir_site_before_it_was_emptied": {"height_A": -3.46, "neighbours_A": {"Ir": [2.66, 2.66, 2.7, 2.7, 2.7, 2.71, 2.71, 2.71, 2.74, 2.74, 2.75, 2.77]}, "next_atom_beyond_those_A": 3.79, "Voronoi_volume_A3": 14.1}, "nearest_atom_to_that_site_now_A": 2.26, "Si_to_that_A": 2.26, "over_the_lowest_form_eV": {"r²SCAN": 0.02}}, {"form": "C", "Si": {"height_A": -1.58, "neighbours_A": {"Ir": [2.42, 2.43, 2.45, 2.46, 2.52, 2.56, 2.79, 2.94], "Ta": [2.6]}, "next_atom_beyond_those_A": 3.55, "Voronoi_volume_A3": 13.8, "from_the_nearest_Ir_site_A": 0.34, "Bader_charge_e": 1.04}, "emptiest_Ir_site_before_it_was_emptied": {"height_A": -1.29, "neighbours_A": {"Ta": [2.5], "Ir": [2.66, 2.66, 2.66, 2.69, 2.69, 2.7, 2.71, 2.74, 2.76]}, "next_atom_beyond_those_A": 3.48, "Voronoi_volume_A3": 14.7}, "nearest_atom_to_that_site_now_A": 2.23, "Si_to_that_A": 2.84, "over_the_lowest_form_eV": {"r²SCAN": 0.02}}, {"form": "D", "Si": {"height_A": -1.33, "neighbours_A": {"Ir": [2.37, 2.44, 2.5, 2.55, 2.64, 2.67, 2.67], "Ta": [2.88, 2.93]}, "next_atom_beyond_those_A": 3.17, "Voronoi_volume_A3": 14.5, "from_the_nearest_Ir_site_A": 0.23, "Bader_charge_e": 1.06}, "emptiest_Ir_site_before_it_was_emptied": {"height_A": -1.16, "neighbours_A": {"Ta": [2.52, 3.09, 3.21], "Ir": [2.65, 2.66, 2.72, 2.73, 2.74, 2.77, 2.77, 2.78, 2.82]}, "next_atom_beyond_those_A": 3.81, "Voronoi_volume_A3": 15.0}, "nearest_atom_to_that_site_now_A": 1.76, "Si_to_that_A": 2.82, "host_atoms_well_off_their_sites": 1, "over_the_lowest_form_eV": {"r²SCAN": 0.37}}, {"form": "E", "Si": {"height_A": -1.43, "neighbours_A": {"Ir": [2.31, 2.37, 2.39, 2.41, 2.5, 2.68, 2.75], "Ta": [2.8]}, "next_atom_beyond_those_A": 3.0, "Voronoi_volume_A3": 13.2, "from_the_nearest_Ir_site_A": 0.34, "Bader_charge_e": 1.5}, "emptiest_Ir_site_before_it_was_emptied": {"height_A": -1.1, "neighbours_A": {"Ta": [2.61, 2.84, 3.19], "Ir": [2.63, 2.66, 2.74, 2.75, 2.75, 2.76, 2.77, 2.82, 2.82]}, "next_atom_beyond_those_A": 3.72, "Voronoi_volume_A3": 15.0}, "nearest_atom_to_that_site_now_A": 1.59, "Si_to_that_A": 3.03, "host_atoms_well_off_their_sites": 1, "over_the_lowest_form_eV": {"r²SCAN": 0.82}}, {"form": "F", "Si": {"height_A": -1.51, "neighbours_A": {"Ir": [2.32, 2.33, 2.37, 2.44, 2.5], "Ta": [2.72]}, "next_atom_beyond_those_A": 2.92, "Voronoi_volume_A3": 15.3, "from_the_nearest_Ir_site_A": 0.78, "Bader_charge_e": 1.49}, "emptiest_Ir_site_before_it_was_emptied": {"height_A": -1.1, "neighbours_A": {"Ir": [2.63, 2.69, 2.69, 2.73, 2.76, 2.77, 2.78, 2.81, 2.9], "Ta": [2.71, 2.72, 3.11]}, "next_atom_beyond_those_A": 3.87, "Voronoi_volume_A3": 14.9}, "nearest_atom_to_that_site_now_A": 2.11, "Si_to_that_A": 2.11, "host_atoms_well_off_their_sites": 1, "over_the_lowest_form_eV": {"r²SCAN": 0.87}}, {"form": "G", "Si": {"height_A": -1.59, "neighbours_A": {"Ir": [2.28, 2.31, 2.31, 2.45, 2.47, 2.72], "Ta": [2.72]}, "next_atom_beyond_those_A": 3.17, "Voronoi_volume_A3": 13.8, "from_the_nearest_Ir_site_A": 0.74, "Bader_charge_e": 1.66}, "emptiest_Ir_site_before_it_was_emptied": {"height_A": -1.1, "neighbours_A": {"Ir": [2.63, 2.69, 2.69, 2.73, 2.76, 2.77, 2.78, 2.81, 2.9], "Ta": [2.71, 2.72, 3.11]}, "next_atom_beyond_those_A": 3.87, "Voronoi_volume_A3": 14.9}, "nearest_atom_to_that_site_now_A": 1.39, "Si_to_that_A": 4.35, "host_atoms_well_off_their_sites": 4, "over_the_lowest_form_eV": {"r²SCAN": 1.3}}], "main_hops": [{"hop": 1, "between_forms": ["D", "F"], "atoms_that_move_A": [["Si", 2.12]], "Si_at_the_top": {"height_A": -1.43, "neighbours_A": {"Ir": [2.25, 2.3, 2.34]}, "next_atom_beyond_those_A": 2.7, "Voronoi_volume_A3": 15.8, "Bader_charge_e": 1.47}, "top_over_its_two_ends_eV": {"r²SCAN": [0.69, 0.18]}, "top_over_the_lowest_form_eV": {"r²SCAN": 1.05}}, {"hop": 2, "between_forms": ["one that isn't listed", "one that isn't listed"], "atoms_that_move_A": [["Ir", 2.2], ["Ir", 1.26], ["Ir", 0.93]], "Ir_at_the_top": {"height_A": -1.08, "neighbours_A": {"Ir": [2.53, 2.63, 2.65, 2.72, 2.81], "Ta": [2.53, 2.86], "Si": [2.53]}, "next_atom_beyond_those_A": 3.17, "Voronoi_volume_A3": 16.5, "Bader_charge_e": -0.6}, "top_over_the_lowest_form_eV": {"r²SCAN": 1.59}}, {"hop": 3, "between_forms": ["E", "G"], "atoms_that_move_A": [["Ir", 1.86], ["Ir", 1.39], ["Ir", 1.21], ["Ir", 0.9], ["Ir", 0.89]], "Ir_at_the_top": {"height_A": -1.06, "neighbours_A": {"Ir": [2.57, 2.62, 2.68, 2.94, 2.99, 3.09, 3.14], "Ta": [2.6, 2.71, 3.08], "Si": [3.02]}, "next_atom_beyond_those_A": 3.62, "Voronoi_volume_A3": 17.2, "Bader_charge_e": -0.54}, "top_over_its_two_ends_eV": {"r²SCAN": [0.85, 0.37]}, "top_over_the_lowest_form_eV": {"r²SCAN": 1.67}}], "lowest_route_along_[-101]": {"hops_in_a_repeat": 21, "repeat_A": {"[-101]": 5.44, "[1-21]": 9.42}, "highest_hop": 3, "migration_barrier_eV": {"r²SCAN": 1.67, "PBEsol": 1.82, "RPBE": 1.58}}, "lowest_route_along_[1-21]": {"hops_in_a_repeat": 21, "repeat_A": {"[-101]": 5.44, "[1-21]": 9.42}, "highest_hop": 3, "migration_barrier_eV": {"r²SCAN": 1.67, "PBEsol": 1.82, "RPBE": 1.58}}}, {"defect": "Si as an interstitial, or on a site beside an interstitial Ir atom", "not_calculated": "The learned potential put this defect's forms, and any routes that it found, over 1 eV above another's."}], "result": {"in the perfect crystal": {"carried_in_r²SCAN_by": "Si in place of Ir, with one Ir vacancy", "activation_energy_eV": {"r²SCAN": 3.21, "PBEsol": 3.61, "RPBE": 2.99}}, "along [-101]": {"carried_in_r²SCAN_by": "Si in place of Ir, with one Ir vacancy", "activation_energy_eV": {"r²SCAN": 2.56, "PBEsol": 2.94, "RPBE": 2.43}}, "along [1-21]": {"carried_in_r²SCAN_by": "Si in place of Ir, with one Ir vacancy", "activation_energy_eV": {"r²SCAN": 2.56, "PBEsol": 2.94, "RPBE": 2.43}}, "segregation_energy_eV_negative_if_bound": {"r²SCAN": -0.16, "PBEsol": -0.15, "RPBE": -0.18}, "easiest_top_over_the_lowest_state_in_the_perfect_crystal_eV": {"r²SCAN": 2.4, "PBEsol": 2.79, "RPBE": 2.24}, "easiest_direction_less_the_perfect_crystal_eV": {"r²SCAN": -0.66, "PBEsol": -0.66, "RPBE": -0.56}, "agreement": "The methods agree on the sign. In r²SCAN, PBEsol and RPBE the activation energy is lower along the interface. They span 0.10 eV, or 15% of the largest.", "with_the_segregation_energy_counted": {"about": "That difference plus the segregation energy is the change in the activation energy of the flux of Si, while it's dilute and in equilibrium with the perfect crystal. A strongly bound one soon fills its sites, and then gains less.", "easiest_direction_less_the_perfect_crystal_eV": {"r²SCAN": -0.82, "PBEsol": -0.82, "RPBE": -0.74}, "agreement": "The methods agree on the sign. In r²SCAN, PBEsol and RPBE that flux has a lower activation energy along the interface. They span 0.08 eV, or 10% of the largest."}, "log10_rates": {"about": "The common logarithm of (kT/h) exp(−E/kT), per second, with that activation energy as E. The prefactor is assumed, and entropies and correlation are left out, so it may be off by a few powers of ten.", "at_100_C": {"easiest direction": {"r²SCAN": -21.7, "PBEsol": -26.8, "RPBE": -19.9, "spread": 6.9}, "perfect crystal": {"r²SCAN": -30.5, "PBEsol": -35.9, "RPBE": -27.5, "spread": 8.4}}, "at_400_C": {"easiest direction": {"r²SCAN": -6.0, "PBEsol": -8.9, "RPBE": -5.0, "spread": 3.9}, "perfect crystal": {"r²SCAN": -10.9, "PBEsol": -13.9, "RPBE": -9.2, "spread": 4.7}}}}, "structures": {"of": "Si in place of Ir, with one Ir vacancy, at the interface, relaxed in r²SCAN", "cell_A": [[10.8748, 0.0, 0.0], [-5.4374, 9.4178, 0.0], [-5.4374, 3.1393, 24.319]], "interface_at_z_A": 12.16, "symbols": "N N N N N N N N N N N N N Ta Ta Ta Ta Ta Ta Ta Ta Ta Ta Ta Ta Ta Ir Ir Ir Ir Ir Ir Ir Ir Ir Ir Ir Ir Ir Ir Ir Ir Ta Ta Ta Ta Ta Ta Ta Ta Ta Ta Ta Ta Ta N N N N N N N N N N N N N Ta Ta Ta Ta Ta Ta Ta Ta Ta Ta Ta Ta Ta N N N N N N N N N N N N N Ta Ta Ta Ta Ta Ta Ta Ta Ta Ta Ta Ta Ta Ir Ir Ir Ir Ir Ir Ir Ir Ir Ir Ir Ir Ir Ir Ir Ir Ir Ir Ir Ir Ir Ir Ir Ir Ir Ir Ir Ir Ir Ir Ir Ir Ir Ir Ir Ir Ir Ir Ir Ir Ir Ir Ir Ir Ir Ir Ir Ir Ir Ir Ir Ir Ir Ir Ir Ir Ir Ir Ir Ir Ir Ir Ir Ir Ir Ir Ir Ir Ir Ir Ir Ir Ir Ir Ir Ir Ir Ir Si", "lowest_form_A": [[-4.27, 4.31, 20.46], [-6.35, 6.48, 20.42], [3.69, 3.58, 20.42], [2.5, 8.65, 20.42], [1.63, 5.77, 20.4], [0.8, 2.9, 20.42], [0.4, 10.81, 20.46], [-0.44, 7.93, 20.42], [-1.3, 5.08, 20.42], [-7.56, 11.61, 20.46], [-2.55, 10.1, 20.45], [-3.4, 7.22, 20.45], [-5.48, 9.41, 20.45], [-2.58, 3.98, 21.91], [-4.75, 5.97, 21.91], [5.28, 3.02, 21.91], [-6.69, 8.13, 21.9], [3.24, 5.23, 21.88], [-3.04, 11.8, 21.9], [-8.69, 10.31, 21.91], [1.29, 7.44, 21.88], [0.36, 4.65, 21.88], [-5.88, 11.2, 21.91], [-0.79, 9.56, 21.91], [-1.69, 6.8, 21.9], [-3.81, 8.91, 21.89], [-5.08, 3.49, 24.31], [-6.48, 5.9, 24.12], [-8.05, 8.19, 24.1], [-9.35, 10.52, 24.31], [-2.43, 3.3, 24.31], [-3.69, 5.77, 24.18], [-5.12, 8.14, 24.12], [-6.58, 10.38, 24.18], [0.36, 3.32, 24.12], [-1.06, 5.6, 24.1], [-2.48, 8.16, 24.12], [-3.82, 10.44, 24.12], [3.12, 3.53, 24.1], [1.63, 5.77, 24.04], [0.14, 8.1, 24.12], [-1.15, 10.58, 24.18], [-2.68, 3.95, 13.2], [-4.76, 5.99, 13.3], [5.2, 3.06, 13.3], [4.15, 8.14, 13.3], [3.23, 5.22, 13.33], [2.34, 2.38, 13.3], [2.05, 10.39, 13.18], [1.28, 7.45, 13.33], [0.32, 4.64, 13.32], [-0.5, 1.69, 13.18], [-0.91, 9.54, 13.32], [-1.73, 6.78, 13.26], [-3.84, 8.91, 13.28], [-4.31, 4.31, 14.73], [4.5, 6.48, 14.79], [3.64, 3.58, 14.79], [2.46, 8.68, 14.74], [1.59, 5.76, 14.79], [0.72, 2.88, 14.74], [0.32, 10.83, 14.72], [-0.48, 7.92, 14.78], [-1.37, 5.06, 14.74], [-2.18, 2.16, 14.66], [-2.6, 10.1, 14.75], [-3.44, 7.21, 14.73], [-5.51, 9.39, 14.74], [-2.6, 3.84, 16.12], [-4.69, 6.0, 16.16], [5.35, 3.1, 16.16], [-6.76, 8.19, 16.16], [3.26, 5.28, 16.18], [2.42, 2.38, 16.16], [2.02, 10.36, 16.12], [1.18, 7.46, 16.17], [0.32, 4.56, 16.16], [-5.94, 11.08, 16.12], [-0.91, 9.62, 16.16], [-1.76, 6.73, 16.15], [-3.84, 8.9, 16.15], [-4.26, 4.31, 17.59], [-6.34, 6.5, 17.6], [3.7, 3.58, 17.6], [2.45, 8.68, 17.58], [1.6, 5.77, 17.59], [0.76, 2.87, 17.59], [0.36, 10.83, 17.59], [-0.49, 7.94, 17.59], [-1.34, 5.04, 17.58], [-7.6, 11.57, 17.57], [-2.58, 10.11, 17.6], [-3.42, 7.21, 17.59], [-5.5, 9.4, 17.59], [-2.58, 3.84, 19.02], [-4.67, 6.01, 19.03], [5.38, 3.1, 19.04], [-6.74, 8.19, 19.02], [3.29, 5.28, 19.02], [-2.98, 11.8, 19.03], [-8.83, 10.36, 19.02], [1.21, 7.46, 19.02], [0.36, 4.57, 19.01], [-5.91, 11.1, 19.02], [-0.88, 9.62, 19.03], [-1.74, 6.74, 19.02], [-3.82, 8.91, 19.03], [-3.78, 8.91, 2.2], [0.32, 1.9, 2.14], [-1.08, 4.22, 2.11], [-2.48, 6.55, 2.14], [-1.03, 8.88, 2.14], [3.05, 1.82, 2.14], [1.68, 4.2, 2.1], [0.28, 6.54, 2.1], [1.68, 8.93, 2.11], [5.76, 1.84, 2.1], [4.38, 4.18, 2.12], [3.0, 6.58, 2.1], [4.39, 8.96, 2.14], [8.46, 1.88, 2.1], [7.06, 4.2, 2.11], [5.68, 6.54, 2.15], [-2.4, 8.12, 4.37], [1.68, 1.08, 4.37], [0.32, 3.44, 4.33], [-1.04, 5.78, 4.34], [0.32, 8.12, 4.33], [4.41, 1.05, 4.34], [3.03, 3.42, 4.36], [1.68, 5.77, 4.34], [3.03, 8.13, 4.33], [7.12, 1.07, 4.31], [5.74, 3.42, 4.33], [4.38, 5.77, 4.36], [-5.14, 8.13, 4.37], [-1.04, 1.08, 4.33], [-2.41, 3.44, 4.31], [-3.78, 5.78, 4.35], [-1.02, 7.35, 6.58], [-2.39, 9.72, 6.57], [1.69, 2.65, 6.59], [0.34, 4.98, 6.58], [1.68, 7.32, 6.55], [0.33, 9.7, 6.54], [4.4, 2.66, 6.55], [3.06, 5.0, 6.6], [4.39, 7.35, 6.58], [3.04, 9.69, 6.54], [7.13, 2.65, 6.51], [5.77, 5.0, 6.56], [-3.75, 7.35, 6.57], [-5.12, 9.71, 6.57], [-1.01, 2.64, 6.52], [-2.36, 4.99, 6.56], [0.32, 6.52, 8.81], [-1.03, 8.94, 8.79], [3.1, 1.87, 8.81], [1.74, 4.21, 8.81], [3.04, 6.6, 8.82], [1.67, 8.9, 8.73], [5.8, 1.9, 8.72], [4.47, 4.25, 8.82], [5.79, 6.6, 8.81], [4.4, 8.94, 8.79], [8.51, 1.85, 8.68], [7.16, 4.28, 8.73], [-2.37, 6.58, 8.76], [-3.76, 8.94, 8.77], [0.34, 1.83, 8.81], [-1.02, 4.13, 8.79], [1.68, 5.76, 11.19], [0.09, 7.91, 11.12], [-0.8, 10.58, 11.07], [3.33, 3.5, 11.16], [4.38, 5.96, 11.09], [2.82, 8.22, 11.11], [6.27, 3.33, 11.05], [-3.67, 5.84, 11.02], [-5.14, 8.21, 11.07], [-7.35, 12.07, 11.18], [-1.04, 5.43, 11.11], [-2.43, 8.2, 11.03], [-3.67, 10.48, 11.03], [0.62, 3.34, 11.11], [1.76, 10.44, 10.58]], "top_of_the_easiest_route_A": [[-4.27, 4.31, 20.46], [-6.35, 6.48, 20.42], [3.69, 3.58, 20.42], [2.5, 8.65, 20.42], [1.63, 5.77, 20.4], [0.8, 2.9, 20.42], [0.4, 10.81, 20.46], [-0.44, 7.93, 20.42], [-1.3, 5.08, 20.42], [-7.56, 11.61, 20.46], [-2.55, 10.1, 20.45], [-3.4, 7.22, 20.45], [-5.48, 9.41, 20.45], [-2.58, 3.98, 21.91], [-4.75, 5.97, 21.91], [5.28, 3.02, 21.91], [-6.69, 8.13, 21.9], [3.24, 5.23, 21.88], [-3.04, 11.8, 21.9], [-8.69, 10.31, 21.91], [1.29, 7.44, 21.88], [0.36, 4.65, 21.88], [-5.88, 11.2, 21.91], [-0.79, 9.56, 21.91], [-1.69, 6.8, 21.9], [-3.81, 8.91, 21.89], [-5.08, 3.49, 24.31], [-6.48, 5.9, 24.12], [-8.05, 8.19, 24.1], [-9.35, 10.52, 24.31], [-2.43, 3.3, 24.31], [-3.69, 5.77, 24.18], [-5.12, 8.14, 24.12], [-6.58, 10.38, 24.18], [0.36, 3.32, 24.12], [-1.06, 5.6, 24.1], [-2.48, 8.16, 24.12], [-3.82, 10.44, 24.12], [3.12, 3.53, 24.1], [1.63, 5.77, 24.04], [0.14, 8.1, 24.12], [-1.15, 10.58, 24.18], [-2.66, 3.96, 13.29], [-4.8, 5.96, 13.28], [5.22, 3.04, 13.32], [4.08, 8.2, 13.26], [3.21, 5.25, 13.32], [2.31, 2.38, 13.33], [2.09, 10.45, 13.23], [1.14, 7.45, 13.12], [0.33, 4.62, 13.34], [-0.53, 1.78, 13.29], [-1.08, 9.57, 13.24], [-1.85, 6.74, 13.31], [-3.91, 8.88, 13.29], [-4.34, 4.32, 14.75], [4.47, 6.51, 14.75], [3.63, 3.6, 14.78], [2.41, 8.7, 14.66], [1.57, 5.81, 14.75], [0.73, 2.91, 14.8], [0.32, 10.84, 14.72], [-0.55, 7.97, 14.7], [-1.36, 5.08, 14.78], [-2.18, 2.21, 14.76], [-2.63, 10.12, 14.77], [-3.49, 7.21, 14.76], [-5.54, 9.42, 14.74], [-2.61, 3.86, 16.17], [-4.71, 6.02, 16.16], [5.34, 3.12, 16.17], [-6.79, 8.21, 16.14], [3.24, 5.31, 16.16], [2.41, 2.4, 16.18], [2.0, 10.38, 16.13], [1.16, 7.49, 16.1], [0.32, 4.59, 16.18], [-5.95, 11.11, 16.16], [-0.93, 9.64, 16.14], [-1.78, 6.75, 16.16], [-3.87, 8.92, 16.16], [-4.27, 4.33, 17.6], [-6.36, 6.51, 17.59], [3.68, 3.6, 17.6], [2.43, 8.69, 17.56], [1.59, 5.79, 17.58], [0.75, 2.88, 17.6], [0.34, 10.84, 17.59], [-0.49, 7.95, 17.57], [-1.35, 5.06, 17.6], [-7.61, 11.58, 17.6], [-2.58, 10.12, 17.6], [-3.44, 7.23, 17.6], [-5.52, 9.41, 17.6], [-2.58, 3.85, 19.04], [-4.68, 6.01, 19.03], [5.37, 3.11, 19.04], [-6.75, 8.2, 19.02], [3.28, 5.29, 19.02], [-2.99, 11.81, 19.03], [-8.84, 10.37, 19.03], [1.2, 7.47, 19.0], [0.35, 4.58, 19.02], [-5.92, 11.1, 19.03], [-0.89, 9.63, 19.02], [-1.74, 6.74, 19.03], [-3.83, 8.91, 19.03], [-3.77, 8.9, 2.2], [0.33, 1.89, 2.15], [-1.07, 4.2, 2.12], [-2.46, 6.52, 2.13], [-1.01, 8.86, 2.13], [3.07, 1.8, 2.13], [1.7, 4.18, 2.1], [0.29, 6.52, 2.1], [1.7, 8.92, 2.1], [5.78, 1.82, 2.1], [4.39, 4.15, 2.11], [3.02, 6.56, 2.1], [4.4, 8.95, 2.14], [8.48, 1.87, 2.1], [7.09, 4.17, 2.1], [5.7, 6.52, 2.15], [-2.38, 8.1, 4.35], [1.7, 1.05, 4.36], [0.34, 3.42, 4.35], [-1.02, 5.76, 4.34], [0.36, 8.1, 4.32], [4.43, 1.03, 4.32], [3.06, 3.39, 4.34], [1.69, 5.75, 4.33], [3.05, 8.09, 4.33], [7.15, 1.04, 4.32], [5.77, 3.39, 4.33], [4.39, 5.73, 4.34], [-5.11, 8.09, 4.36], [-1.01, 1.05, 4.35], [-2.38, 3.41, 4.34], [-3.76, 5.74, 4.35], [-0.98, 7.32, 6.54], [-2.37, 9.69, 6.54], [1.7, 2.62, 6.55], [0.36, 4.96, 6.59], [1.7, 7.29, 6.58], [0.37, 9.68, 6.54], [4.44, 2.62, 6.55], [3.07, 4.95, 6.59], [4.42, 7.29, 6.57], [3.07, 9.64, 6.52], [7.16, 2.61, 6.52], [5.8, 4.96, 6.57], [-3.71, 7.31, 6.55], [-5.09, 9.66, 6.56], [-1.0, 2.59, 6.56], [-2.33, 4.97, 6.55], [0.33, 6.54, 8.88], [-0.99, 8.91, 8.69], [3.08, 1.82, 8.72], [1.74, 4.15, 8.81], [3.07, 6.52, 8.81], [1.73, 8.88, 8.74], [5.86, 1.81, 8.81], [4.51, 4.2, 8.81], [5.88, 6.54, 8.8], [4.45, 8.85, 8.76], [8.54, 1.76, 8.72], [7.26, 4.18, 8.76], [-2.31, 6.58, 8.75], [-3.71, 8.89, 8.76], [0.37, 1.78, 8.8], [-0.96, 4.14, 8.78], [1.71, 5.65, 11.13], [3.24, 3.48, 11.17], [4.5, 5.8, 11.05], [2.91, 8.0, 10.98], [0.85, 9.71, 11.21], [6.0, 3.53, 11.01], [-3.49, 5.84, 11.03], [-5.04, 8.11, 11.07], [-6.62, 10.27, 11.01], [-2.25, 3.17, 10.93], [-0.9, 5.35, 11.21], [-1.14, 7.91, 11.1], [-3.21, 10.2, 11.16], [0.6, 3.08, 11.19], [-1.03, 10.91, 10.73]]}, "notes_on_the_results": {"doubts": ["For Si in place of Ir, with one Ir vacancy, at the interface: in this narrow cell it can travel through its periodic image, by a closed row of displaced atoms or by leaving a part of itself behind, which is no lone defect's route. Such forms, and the hops whose proposed paths do so, were set aside. ", "For Si in place of Ir, with one Ir vacancy, at the interface: the host can rebuild around it into a structure that is 1.17 eV lower in r²SCAN, at the relaxations' settings. That was set aside, so its forms here are only metastable, and a route through rebuilt ones might have a lower top."]}, "run_times": ["search for forms and paths on the learned potential PET-MAD, 25 runs (107 to 187 atoms): 2 to 2,460 s each on 8 vCPUs (AMD EPYC, AMD EPYC 9755, Intel Xeon).", "search for forms and paths on the learned potential PET-MAD, 3 runs (186 to 188 atoms): 4,346 to 11,519 s each on 16 vCPUs (AMD EPYC, Intel Xeon).", "force constants on the learned potential PET-MAD, from which DFT's optimiser starts, 24 runs (186 to 187 atoms): 63 to 356 s each on 8 vCPUs (AMD EPYC, Intel Xeon).", "r²SCAN relaxations of forms, paths and saddles in the DFT code, 29 runs (186 to 187 atoms): 15 to 406 s each on one H100.", "r²SCAN single point, with a search for lower electronic states, in the DFT code, 14 runs (108 to 187 atoms): 43 to 151 s each on one H100.", "PBEsol stresses of the perfect crystal, for its lattice, in the DFT code (1 atoms): 5 s on 16 vCPUs (AMD EPYC).", "PBEsol single point, with a search for lower electronic states, in the DFT code, 8 runs (107 to 187 atoms): 22 to 55 s each on one H100.", "RPBE stresses of the perfect crystal, for its lattice, in the DFT code (1 atoms): 5 s on 16 vCPUs (AMD EPYC).", "RPBE single point, with a search for lower electronic states, in the DFT code, 8 runs (107 to 187 atoms): 23 to 72 s each on one H100.", "r²SCAN single point, with a search for lower electronic states, in the DFT code, 2 runs (108 to 187 atoms): 49 to 92 s each on one H200.", "PBEsol single point, with a search for lower electronic states, in the DFT code, 2 runs (108 to 187 atoms): 20 to 44 s each on one H200.", "RPBE single point, with a search for lower electronic states, in the DFT code, 2 runs (108 to 187 atoms): 27 to 47 s each on one H200.", "r²SCAN relaxations of forms, paths and saddles in the DFT code, 5 runs (107 to 108 atoms): 547 to 1,290 s each on 8 vCPUs (AMD EPYC, Intel Xeon).", "r²SCAN single point, with a search for lower electronic states, in the DFT code, 4 runs (107 atoms): 375 to 404 s each on 16 vCPUs (AMD EPYC)."]}